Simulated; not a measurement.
{"step": "Mo(PF2)2(PF3)3* → Mo(PF2)2(PF3)2* + PF3*", "face": "Mo(110)", "about": "Part of a network of reactions for the thermal atomic layer deposition of Mo on itself. The slab was cut from the crystal at rev-vdW-DF2's lattice (a = 3.149 Å), and is 6.7 Å thick, with its lowest 50% of atoms held. In rev-vdW-DF2's tests of this slab with Cl, CO and an adatom, a finer k-mesh than the energies' moved an energy of adsorption by up to 0.03 eV (1.5%), a wider cell (where the site was the same) by 0.02 eV (0.8%), and more held layers by 0.02 eV (0.9%), where the percentages are of those energies' mean size. ", "method": "Plane-wave PAW DFT in our DFT code. rev-vdW-DF2 made the structures and vibrations, from starts that learned potentials proposed, and r²SCAN+rVV10, optB88-vdW and RPBE are single points on those structures. optB88-vdW is close kin to rev-vdW-DF2, so their agreement shows little, and RPBE has no dispersion, so it binds large fragments too weakly. A star marks what is adsorbed. Each fragment is alone in its cell on a clean face, where a film that grows is crowded and rough. Energies are electronic, with no zero-point energy unless they say so. The slab is Mo100, with its lowest 50 atoms held, in a cell of 1.75 nm² by 25 Å, with a dipole correction. Its k-mesh is 2×2 shifted for structures and 3×3 for energies, which are extrapolated from a Gaussian smearing of 0.2 eV. Each energy had a search for lower electronic states. rev-vdW-DF2's also tested for a magnet, and the other methods have spin only where it found one. Wavenumbers are with the slab held still, so by the reduced mass the stretch of a bond to one of its atoms is too low, by up to about half where that atom is much the lighter. Reactants and products are each at their lowest found, and apart, from runs that aren't among those timed here. Atoms count as bonded within 1.22 times the sum of their covalent radii plus 0.1 Å, and hollows of different stacking aren't told apart.", "search": "The learned potential PET-MAD began 18 scans and 40 guesses with the bonds half made, and refined the lowest, which it also tried at 24 other places. Another learned potential climbed from 32 copies of the lowest tops. DFT tried 3 of the lowest paths, and a lower one may exist. Moves between sites and conformers are taken to be faster than the step. One calculator jumped between all these structures, which is the likely cause of any warning on its trajectory's energy.", "known_errors": ["Against 15 barriers of small molecules on Ru, Rh, Ir and NiAl, derived from measurements (three are those of functionals that match molecular beams, one of them RPBE), the mean absolute error was 0.41 eV (46% of the mean size) in rev-vdW-DF2, 0.50 (55%) in r²SCAN+rVV10, 0.35 (39%) in optB88-vdW and 0.16 (18%) in RPBE. On average rev-vdW-DF2 put the 7 from the gas 0.56 eV (77%) too low, the 5 splittings on the surface 0.29 eV (31%) too low and the 3 recombinations 0.28 eV (22%) too high. In rev-vdW-DF2, 29 differences between them of over 0.2 eV (0.87 on average) were 58% off, and 86% had the right sign. So rev-vdW-DF2 missed our pass mark (0.2 eV and 25%, with differences under 50% off and 85% right in sign). RPBE met it. Trends between faces are barely tested. No measured case had a halogen, a precursor or a large ligand, or was on Mo or a silicide.", "In all 26 whole reactions that were checked against tabulated enthalpies (of metal halides, carbonyls and RuO₄), all four methods put the way from the gaseous precursor to the film too far uphill, by a mean 1.6 to 1.9 eV a molecule (47% to 57% of the mean size). Their spread doesn't show this error, and how it's shared among the steps is unknown.", "A random 162 steps were searched again on PET-MAD alone, about three times as hard and from another seed. In rev-vdW-DF2 its top was over 0.1 eV lower (about 14% of a typical barrier) in 24, and that much higher in 11. Only 10 of the lower ones were converged saddles that lead to the products, and those were at most 0.5 eV lower.", "As a test of the program alone, VASP made r²SCAN+rVV10 single points on the same structures for 1099 steps of smaller fragments without spin. Its barriers differed from our DFT code's by a mean 0.004 eV (0.6% of their mean size), and by at most 0.03."], "outcome": "The top is a saddle that was converged on DFT's forces, with a negative curvature along its mode. DFT relaxations from its two sides gave the structures before and after it. Those could stop at 0.05 eV/Å, so either may be a shelf and no true minimum. The Mo–P distance is already 3.14 Å in the minimum before this saddle, as such a bond is stretched in the reactant too.", "top_above_the_reactants_eV": {"rev-vdW-DF2": 0.26, "r²SCAN+rVV10": 0.33, "optB88-vdW": 0.23, "RPBE": 0.2, "range": "0.13 eV, 51% of their mean size (0.10 eV without RPBE)"}, "reaction_energy_eV": {"rev-vdW-DF2": -0.56, "r²SCAN+rVV10": -0.47, "optB88-vdW": -0.53, "RPBE": -0.96, "range": "0.49 eV, 78% of their mean size (0.09 eV without RPBE)", "signs": "agree"}, "rates": {"about": "By transition-state theory, at kT/h over the highest in free energy of the top and the two sides, with no tunnelling, diffusion or count of equivalent paths. Where two fragments meet, a constant is per site, and is to be multiplied by both coverages. The adsorbate's atoms vibrate harmonically on a rigid slab, with imaginary modes and those under 50 cm⁻¹ raised to that, which understates the entropy of what is loosely bound.", "°C": [200, 300, 400], "forward": {"rev-vdW-DF2_zero_point_change_to_the_top_eV": -0.02, "rev-vdW-DF2_prefactor_over_the_top_at_300_°C_per_s": "3.7e+12", "log10_rate_constant_per_s": {"rev-vdW-DF2": [10.0, 10.5, 10.8], "r²SCAN+rVV10": [9.3, 9.9, 10.3], "optB88-vdW": [10.4, 10.8, 11.1], "RPBE": [10.6, 11.0, 11.3], "range": [1.3, 1.1, 1.0], "range_without_RPBE": [1.1, 0.9, 0.8]}}, "backward": {"rev-vdW-DF2_zero_point_change_to_the_top_eV": 0.0, "rev-vdW-DF2_prefactor_over_the_top_at_300_°C_per_s": "1.8e+11", "log10_rate_constant_per_s": {"rev-vdW-DF2": [2.6, 4.1, 5.2], "r²SCAN+rVV10": [2.8, 4.3, 5.3], "optB88-vdW": [3.2, 4.6, 5.6], "RPBE": [-1.1, 1.1, 2.6], "range": [4.3, 3.5, 3.0], "range_without_RPBE": [0.6, 0.5, 0.4]}}}, "in_rev-vdW-DF2": {"apart": {"Mo(PF2)2(PF3)3*": "Mo to 4 Mo; F to 1 Mo (×3); P to 3 Mo; P to 2 Mo; P to 1 Mo", "Mo(PF2)2(PF3)2*": "Mo to 4 Mo; P to 3 Mo (×2); F to 1 Mo (×2)", "PF3*": "F to 1 Mo; P to 2 Mo"}, "along_the_path": {"before": {"eV_against_the_top_on_the_structures_mesh": -0.27, "parting_Mo1–P7_Å": 3.14, "bonded": "Mo to 4 Mo; F to 1 Mo (×3); P to 3 Mo; P to 1 Mo; P to 2 Mo"}, "top": {"eV_against_the_top_on_the_structures_mesh": 0.0, "parting_Mo1–P7_Å": 3.6, "bonded": "Mo to 3 Mo; F to 1 Mo (×4); P to 2 Mo (×2); P to 3 Mo"}, "after": {"eV_against_the_top_on_the_structures_mesh": -0.03, "parting_Mo1–P7_Å": 3.85, "bonded": "Mo to 3 Mo; F to 1 Mo (×4); P to 3 Mo (×2); P to 2 Mo"}}, "at_the_top": {"bonds_to_the_slab_Å": {"Mo1–Mo(s)": [2.62, 2.91, 3.38], "F2–Mo(s)": [2.46], "F6–Mo(s)": [2.32], "P7–Mo(s)": [2.32, 2.99], "P15–Mo(s)": [2.35, 3.02], "F16–Mo(s)": [2.47], "F17–Mo(s)": [2.29], "P18–Mo(s)": [2.4, 2.93, 3.04]}, "own_bonds_Å": {"Mo1–P3": 2.28, "F2–P3": 1.66, "P3–F4": 1.59, "P3–F5": 1.61, "F6–P7": 1.71, "P7–F8": 1.59, "P7–F9": 1.6, "Mo1–P11": 2.4, "F10–P11": 1.57, "P11–F12": 1.58, "P11–F13": 1.58, "Mo1–P15": 2.38, "F14–P15": 1.61, "P15–F16": 1.69, "Mo1–P18": 2.42, "F17–P18": 1.76, "P18–F19": 1.62}, "bader_charge_e": -1.85, "bader_charges_e": {"Mo1": 0.51, "F2": -0.81, "P3": 2.01, "F4": -0.78, "F5": -0.81, "F6": -0.79, "P7": 1.82, "F8": -0.8, "F9": -0.8, "F10": -0.79, "P11": 2.28, "F12": -0.79, "F13": -0.78, "F14": -0.8, "P15": 0.99, "F16": -0.8, "F17": -0.78, "P18": 0.86, "F19": -0.79}, "work_function_eV": {"clean": 4.84, "with_it": 5.47}, "d_band_centre_of_the_bonded_atoms_when_clean_eV": -0.2, "largest_move_of_a_slab_atom_Å": 0.15, "wavenumbers_cm-1": "20i 22 35 48 60 62 72 80 82 94 95 102 109 115 129 144 149 171 175 180 181 187 192 198 202 211 218 224 260 274 283 308 321 326 335 350 353 365 368 387 399 466 471 480 489 528 580 590 729 734 747 762 772 783 826 835 843", "structure_Å": "Mo1 0.00 0.00 2.33; F2 1.55 3.11 2.44; P3 1.50 1.56 3.04; F4 1.59 2.08 4.53; F5 3.08 1.33 2.87; F6 -3.66 -3.83 2.32; P7 -2.56 -2.52 2.21; F8 -3.35 -1.72 3.33; F9 -1.55 -3.28 3.18; F10 -0.87 0.86 5.55; P11 -0.41 -0.36 4.66; F12 0.87 -0.78 5.50; F13 -1.39 -1.44 5.26; F14 1.51 -3.11 3.27; P15 1.52 -1.84 2.29; F16 3.18 -1.60 2.51; F17 -1.27 3.27 2.31; P18 -1.81 1.60 2.24; F19 -2.73 1.86 3.54; Mo(s) -1.98 -1.65 0.14; Mo(s) -0.09 1.04 -0.07; Mo(s) 0.79 -1.65 0.07; Mo(s) 1.68 3.54 0.02; Mo(s) -3.76 -4.17 0.02; Mo(s) 3.56 -1.63 0.06; Mo(s) -1.07 3.57 0.05; Mo(s) -2.81 1.00 0.13"}}, "notes": ["Whatever has over nine atoms other than H is in a wider cell than the rest. Each energy is taken against its own cell's clean slab."], "run_times": ["a search for a fragment's poses with the learned potential PET-MAD (119 atoms): 1,439 s on 16 vCPUs (AMD EPYC).", "a search for a step's saddles with the learned potential PET-MAD (119 atoms): 3,234 s on 16 vCPUs (AMD EPYC).", "rev-vdW-DF2 search for a saddle and its ends in our DFT code, with the learned potential PET-MAD choosing the steps, 5 runs (119 atoms): 1,080 to 12,939 s each on 16 vCPUs (AMD EPYC).", "rev-vdW-DF2 relaxation of a slab in our DFT code (100 atoms): 112 s on 16 vCPUs (AMD EPYC).", "rev-vdW-DF2 single point on a slab in our DFT code, with a search for lower electronic states, 2 runs (100 atoms): 64 to 610 s each on 16 vCPUs (AMD EPYC).", "r²SCAN+rVV10 single point on a slab in our DFT code, with a search for lower electronic states, 2 runs (100 to 119 atoms): 253 to 1,267 s each on 16 vCPUs (AMD EPYC, Intel Xeon).", "optB88-vdW single point on a slab in our DFT code, with a search for lower electronic states, 2 runs (100 to 119 atoms): 78 to 112 s each on 16 vCPUs (AMD EPYC).", "RPBE single point on a slab in our DFT code, with a search for lower electronic states, 2 runs (100 to 119 atoms): 63 to 102 s each on 16 vCPUs (AMD EPYC).", "searches for saddles and their ends with a learned potential, and not DFT (119 atoms): 20 s on one shared H100.", "rev-vdW-DF2 relaxation of a held top in our DFT code, with the learned potential PET-MAD choosing the steps (119 atoms): 169 s on 16 vCPUs (AMD EPYC).", "a run of our DFT code that needed more memory (119 atoms): 1,106 s on 16 vCPUs (Intel Xeon).", "rev-vdW-DF2 single point on a slab in our DFT code, with a search for lower electronic states (119 atoms): 490 s on 32 vCPUs (Intel Xeon).", "rev-vdW-DF2 force constants of an adsorbate by finite differences in our DFT code, 4 runs (119 atoms): 1,086 to 1,825 s each on 16 vCPUs (AMD EPYC, Intel Xeon)."]}